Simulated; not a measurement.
{"formula": "CsNpVCl6", "space_group": "P312", "property": "band gap", "method": {"name": "HSE06, without phonons or spin–orbit coupling", "program": "dft", "known_error": "We have no test on such magnets, and in our tests on four magnetic dioxides of actinides HSE06 missed the measured gap by 0.3 eV on average."}, "notes": ["Whether the gap is direct is judged in the zone of the magnetic cell, which is twice as large as the crystal's primitive cell and folds its bands.", "Excitations within a partly filled d shell can absorb light far below this gap.", "Spin–orbit coupling, which is left out, splits a partly filled f shell, and may change this gap markedly.", "The remaining notes are on the crystal's structure and ground state.", "A partly filled 5f shell has several states in r²SCAN, and a calculation can end in one that is up to 0.1 eV per atom above the lowest, with another gap and another ranking of the magnetic orders.", "The ground state's moments on neptunium are the spins alone, without the orbital moments that spin–orbit coupling brings. The real moments on neptunium, and their order, may be quite different, or they may vanish.", "r²SCAN puts the filled 5f levels of neptunium too high and the empty ones too low, so the real gap may be much wider than r²SCAN's, as it was by 1.5 to 2 eV in our tests of three dioxides.", "r²SCAN+U+rVV10 can choose the wrong magnetic order, or give one to a crystal that really has none."], "caution": "The crystal's structure or ground state is in some doubt; see the notes after the results.", "values": {"band_gap_eV": 3.78, "gap_type": "indirect", "least_direct_gap_eV": 3.81, "band_gap_with_spin_orbit_eV": null, "sizes_of_the_largest_moments_within_atomic_spheres_μB": {"Np": 3.69, "V": 2.5}}, "structure": {"cell": {"a": 6.748, "c": 7.767}, "sites": [["Cs", "1a", 0, 0, 0], ["Np", "1d", "1/3", "2/3", 0.5], ["V", "1f", "2/3", "1/3", 0.5], ["Cl", "6l", 0.3755, 0.0271, 0.3086]], "relaxed_in": "r²SCAN+U+rVV10 (U = 1 eV on V)", "starting_structure": "a calculated one from the Alexandria database"}, "ground_state": {"method": "r²SCAN+U+rVV10", "program": "dft", "energy_above_hull_meV_per_atom": 100, "band_gap_eV": 1.9, "band_gap_with_spin_orbit_eV": 1.73, "magnetic_order": "antiferromagnetic"}, "notes_on_the_results": {"notes": ["HSE06 with spin–orbit coupling isn't set up here for magnets. The change that the coupling makes in r²SCAN+U+rVV10 would leave a gap of 3.61 eV, but what it does to this partly filled shell there needn't hold in HSE06.", "The remaining notes are on the crystal's structure and ground state.", "In its magnetic order, a distortion strains the crystal by up to 1.6% and shifts atoms by up to 0.09 Å, which is averaged out in the structure that is given."]}, "run_times": {"this_property": ["HSE06 single point with band energies (18 atoms, 12 k-points, bands at 3 k-points, spin-polarised): 15 min on 16 vCPUs (Intel Xeon).", "HSE06 single point with band energies (18 atoms, 12 k-points, bands at 3 k-points, spin-polarised): 5.4 min on 32 vCPUs (Intel Xeon).", "PBEsol+U single point, 2 runs (18 atoms, 9 k-points, spin-polarised): 72 s to 6.3 min each on 4 vCPUs (Intel Xeon).", "PBEsol+U search for the lowest filling of the orbitals (18 atoms, 9 k-points, spin-polarised, light settings): 72 s on 4 vCPUs (Intel Xeon).", "Together these used 7.4 vCPU-hours."]}}